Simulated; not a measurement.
{"formula": "Ti5N2", "space_group": "C2/c", "property": "optical response and colour of a metal", "method": {"name": "r²SCAN", "program": "dft", "known_error": "In our tests on 21 metals, its reflectance near 633 nm missed the measured one by 4 percentage points in the median, but by 19 to 28 in copper, TiN and AuAl₂, and in an earlier test by 38 in VN."}, "notes": ["The spectrum is that of independent particles, without local fields or spin–orbit coupling. The free electrons' damping isn't calculated, but taken as 0.1 eV. The transitions between bands are smeared by 0.1 eV, and their lifetimes, which would smooth peaks and dips, are left out.", "A reflectance is a flat surface's at normal incidence, and the colour is that of its mirror reflection in daylight. They and ε are means over polarisations. The film is free-standing and has that mean ε, and the sunlight is AM1.5G. The sphere is far smaller than the wavelength, and a value for a range is a mean over photon energy.", "The lowest plasmon is taken as the first energy at which ε₁ rises through zero with an ε₂ under 2, or under 5 if that zero is sharp. The strongest peak of energy loss can lie far higher. Over 8 eV ε₁ often grazes zero, so the plasmon can be many eV wide, and another zero could have counted. Its energy hasn't been tested against measurement."], "structure": {"cell": {"a": 13.258, "b": 4.987, "c": 5.729, "beta": 104.01}, "sites": [["Ti", "4e", 0, 0.0706, 0.25], ["Ti", "8f", 0.1016, 0.4411, 0.9805], ["Ti", "8f", 0.2062, 0.0654, 0.6342], ["N", "8f", 0.1488, 0.2423, 0.3029]], "relaxed_in": "r²SCAN", "starting_structure": "a calculated one from the Alexandria database"}, "values": {"unscreened_plasma_energy_of_free_electrons_eV": 2.07, "least_unscreened_plasma_energy_over_polarisations_eV": 1.87, "polarisation_of_plasmon_and_onset": "in the direction in which the crystal conducts best", "lowest_plasmon_eV": 14.04, "interband_onset_eV": null, "reflectance_percent": {"450 nm": 48, "550 nm": 50, "633 nm": 49, "650 nm": 49}, "permittivity_at_633_nm": {"ε1": 3.7, "ε2": 18}, "interband_ε2": {"0.5 eV": 64, "0.75 eV": 52, "1 eV": 39, "1.25 eV": 30, "1.5 eV": 22, "2 eV": 18, "3 eV": 14, "5 eV": 7.4}, "colour_CIELAB": {"L*": 76, "a*": -2, "b*": 1, "C*": 2}, "sunlight_absorbed_by_an_opaque_piece_percent": 45, "daylight_through_a_10_nm_film_percent": 24, "width_of_hyperbolic_range_eV": 0.0, "absorption_of_a_small_sphere_in_water_um2_per_um3": {"400 to 700 nm": 15, "700 to 1350 nm": 5.6}, "mean_interband_ε2_from_800_to_2500_nm": 40}, "ground_state": {"method": "r²SCAN", "program": "dft", "energy_above_hull_meV_per_atom": 30, "magnetic_order": "none"}, "notes_on_the_results": {"notes": ["The free electrons' plasma energy is 2.07 eV (2.4 at 43° from c, 1.9 at 29° from a and 1.9 along b). The plasmon is given for light polarised in the direction in which the crystal conducts best. That polarisation's ε₁ first rises through zero at 0.30 eV, but with an ε₂ of 86 that is too damped to count as a plasmon. The lowest zero that is sharp, or has little loss, is the plasmon at 14.04 eV.", "For light polarised in the direction in which the crystal conducts best, the ε₂ of the transitions between bands is already over 1 at 0.3 eV, the lowest energy that is looked at, so no onset is given. A clear window, in which it stays under 1 just above the plasmon, is looked for only where the plasmon lies under 5 eV.", "At 633 nm, depending on the polarisation, the reflectance runs from 47 to 50%, a contrast of 3 points.", "The absorption of a small sphere of it in water has no strong, clear peak between 0.5 and 5 eV, but rises to 63 μm² per μm³ by 5 eV. The sphere's plasmon needs ε₁ near −3.5 and a small ε₂.", "From 2.51 eV to 4.68 eV, ε₁ is negative for one polarisation and positive for another, and that is the widest of several such stretches. But to count as hyperbolic it has to be larger in size than ε₂ in both, and no such range is 0.05 eV wide. Within that stretch it comes nearest at 3.96 eV, where ε is −1.7 + 11i at 33° from a and 1.5 + 9.3i at 47° from c."]}, "run_times": {"this_property": ["r²SCAN single point with independent-particle optics (14 atoms, 360 k-points, 108 empty bands): 20 min on 16 vCPUs (AMD EPYC)."]}}